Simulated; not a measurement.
{"material": "ZnO with Be on 25% of the cation sites, as a (0001) film at -2% biaxial strain", "wanted": "its permittivity, stiffness and piezoelectric constants", "series": ["ZnO with n Be on cation sites, in a cell of 48 formula units, as a film at -2% strain: the number n changes", "ZnO with 12 Be on cation sites, in a cell of 48 formula units, as a film: the strain changes", "ZnO with 12 X on cation sites, in a cell of 48 formula units, as a film at -2% strain: the element X changes"], "method": "Plane-wave PAW DFT in our DFT code, at 0 K, in a neutral periodic cell of 48 formula units, Zn36Be12O48, with a smooth cutoff centred at 570 eV (510 in HSE06). Structures were searched with the learned potential PET-MAD, and relaxed on the forces of r²SCAN+rVV10. The cations are in one fixed quasi-random arrangement. The film is a bulk cell with no surfaces, whose plane is held at this strain from the same composition's stress-free wurtzite phase (positive is tensile). Its height is free. Values in r²SCAN, PBEsol and LDA are each relaxed again in that functional, on its own lattice. Gaps are between the last filled and the first empty level on four k-points that include Γ, after a search for lower electronic states, and HSE06's are on the r²SCAN+rVV10 structures. Optical permittivities and Born charges are by perturbation theory, on k-points that our DFT code refines. The ions' harmonic response, the stiffness and the Berry phases are by finite differences on a shifted 2×2×2 k-mesh.", "definitions": "Permittivities are relative and at fixed strain, stiffnesses are at fixed field, and piezoelectric constants are the proper ones. All are those of one domain, with no part from moving walls, hopping defects or a change of phase. Axis 3 is c, from a cation to the anion that it bonds along c, and the tensors are averaged about it. d33f = e33/C33 and e31f = e31 − e33·C13/C33 are a clamped film's, kt² = e33²/(e33² + ε₀·ε33·C33), and the sound speed is the longitudinal one at open circuit. Stiffnesses are the slopes of the stress in the strained state, and C13 is that of σ3. The effective polar frequency is that at which one vibration with all the Born charges' strength would give the ions' part of the permittivity. The shifts are means along axis 3, for a field or a strain along it, and linearity is tested only there. Coordinations are Hoppe's effective ones.", "known_errors": ["Mean errors of r²SCAN+rVV10 against measurements at room temperature, with marks that were set beforehand: undoped wurtzites' stiffness, 5% on 15 values (mark 10%); undoped wurtzites' piezoelectric constants, 17% on 6 values (mark 20%); undoped wurtzites' static permittivity, 8% on 5 values (mark 15%); d33 in wurtzite alloys other than AlScN, 57% on 4 values (mark 30%), which misses; their gain in d33, 37% on 6 changes with doping (mark 50%); wurtzites' optical permittivity, 12% on 11 values (mark 10%) and 37% on 5 changes with doping (mark 50%), which misses.", "For ZnO and its alloys alone, the sizes were off by these amounts: static permittivity +12 to +18% (2 values); constants e +9 to +43% (3 values); constants d +71 to +122% (2 values); stiffness −19 to +14% (5 values); optical permittivity +13 to +20% (7 values).", "Most alloys' measured values are films' or resonators', and laboratories differ by up to about half, so that error may not all be the method's. Strained films, GaN's piezoelectric constants and hosts other than AlN, GaN and ZnO weren't checked against measurements.", "Against denser k-meshes, in three alloys, the semilocal permittivities, stiffnesses and e33 moved by 0.2% at most, and the shears' e by under 2%.", "In 8 polar cells VASP, along our DFT code's patterns of shifts, differed on average by 12.6% in the ions' part of ε33, 1.2% in e33 and 0.3% in C33.", "In 12 nitride alloys, the standard deviation between two or three quasi-random arrangements was 0 to 8% in e33, 1 to 12% in d33f and 0 to 5% in ε33."], "doubts": ["Some of these results are doubtful; see the notes after them."], "phases": {"wurtzite": {"static_permittivity_33": {"r²SCAN+rVV10": 9.78, "r²SCAN": 9.85, "PBEsol": 10.26, "LDA": 9.4}, "static_permittivity_11": {"r²SCAN+rVV10": 8.14, "r²SCAN": 8.12, "PBEsol": 8.81, "LDA": 8.34}, "optical_permittivity_33": {"r²SCAN+rVV10": 4.0, "r²SCAN": 3.97, "PBEsol": 4.45, "LDA": 4.35}, "optical_permittivity_11": {"r²SCAN+rVV10": 3.85, "r²SCAN": 3.81, "PBEsol": 4.28, "LDA": 4.18}, "e33_C_per_m2": {"r²SCAN+rVV10": 0.6, "r²SCAN": 0.6, "PBEsol": 0.66, "LDA": 0.84}, "e31_C_per_m2": {"r²SCAN+rVV10": -0.81, "r²SCAN": -0.85, "PBEsol": -0.78, "LDA": -0.79}, "e15_C_per_m2": {"r²SCAN+rVV10": -0.56, "r²SCAN": -0.53, "PBEsol": -0.53, "LDA": -0.56}, "d33f_pm_per_V": {"r²SCAN+rVV10": 2.18, "r²SCAN": 2.21, "PBEsol": 2.43, "LDA": 2.78}, "e31f_C_per_m2": {"r²SCAN+rVV10": -1.08, "r²SCAN": -1.1, "PBEsol": -1.06, "LDA": -1.15}, "thickness_coupling_kt2_percent": {"r²SCAN+rVV10": 1.5, "r²SCAN": 1.5, "PBEsol": 1.7, "LDA": 2.7}, "C33_GPa": {"r²SCAN+rVV10": 275, "r²SCAN": 269, "PBEsol": 271, "LDA": 302}, "C11_GPa": {"r²SCAN+rVV10": 256, "r²SCAN": 253, "PBEsol": 245, "LDA": 264}, "C12_GPa": {"r²SCAN+rVV10": 146, "r²SCAN": 140, "PBEsol": 138, "LDA": 152}, "C13_GPa": {"r²SCAN+rVV10": 121, "r²SCAN": 114, "PBEsol": 116, "LDA": 130}, "C44_GPa": {"r²SCAN+rVV10": 47, "r²SCAN": 46, "PBEsol": 46, "LDA": 48}, "sound_speed_along_c_km_per_s": {"r²SCAN+rVV10": 7.08, "r²SCAN": 7.06, "PBEsol": 7.05, "LDA": 7.36}, "gap_eV": {"r²SCAN+rVV10": 2.08, "r²SCAN": 2.11, "PBEsol": 1.54, "LDA": 1.68, "HSE06": 3.42}, "lattice_constants_A": {"r²SCAN+rVV10": [3.027, 5.067], "r²SCAN": [3.036, 5.102], "PBEsol": [3.03, 5.08], "LDA": [2.993, 5.025]}, "what_explains_them_in_r²SCAN+rVV10": {"c_over_a": 1.674, "mean_u": 0.3718, "least_and_most_buckling_of_a_column_A": [0.56, 0.86], "volume_per_cation_site_A3": 20.1, "density_g_per_cm3": 5.558, "by_element": {"Zn": {"coordination": 4.0, "bond_A": 1.945, "bader_charge_e": 1.28, "born_charge_11_33_e": [2.01, 2.11], "shift_against_O_pm_per_MV_per_cm": 0.31, "shift_against_O_pm_per_percent_of_strain": 0.21}, "Be": {"coordination": 3.9, "bond_A": 1.67, "bader_charge_e": 1.76, "born_charge_11_33_e": [1.92, 1.97], "shift_against_O_pm_per_MV_per_cm": 0.32, "shift_against_O_pm_per_percent_of_strain": -2.71}, "O": {"coordination": 3.4, "bond_A": 1.828, "bader_charge_e": -1.4, "born_charge_11_33_e": [-1.99, -2.08]}}, "mean_stress_in_the_plane_GPa": -5.6, "effective_polar_frequency_11_33_per_cm": [476, 426], "ions'_part_of_the_permittivity_33": {"linear": 5.78, "between fields of ±1 MV/cm": 5.81}, "with_the_ions_clamped": {"e33_C_per_m2": -0.7, "C33_GPa": 384}, "ions'_part_of_e33_C_per_m2": {"linear": 1.3, "between strains of ±0.5%": -0.78}}}}, "changes": {"from": "ZnO with Be on 25% of the cation sites, as a (0001) film at 0% biaxial strain", "the wurtzite phase's static permittivity along c": {"r²SCAN+rVV10": 0.08, "r²SCAN": -0.15, "PBEsol": -0.15, "LDA": -0.28, "methods_agree_on_the_sign": "no"}, "the wurtzite phase's e33, in C/m²": {"r²SCAN+rVV10": -0.53, "r²SCAN": -0.41, "PBEsol": -0.4, "LDA": -0.32, "methods_agree_on_the_sign": "yes"}, "the wurtzite phase's d33 with its plane clamped, in pm/V": {"r²SCAN+rVV10": -2.29, "r²SCAN": -1.86, "PBEsol": -1.9, "LDA": -1.53, "methods_agree_on_the_sign": "yes"}, "the wurtzite phase's thickness coupling kt², in %": {"r²SCAN+rVV10": -4.0, "r²SCAN": -2.9, "PBEsol": -3.0, "LDA": -2.8, "methods_agree_on_the_sign": "yes"}, "the wurtzite phase's C33, in GPa": {"r²SCAN+rVV10": 23, "r²SCAN": 21, "PBEsol": 26, "LDA": 34, "methods_agree_on_the_sign": "yes"}}, "r²SCAN+rVV10_structure_of_the_wurtzite_phase": {"cell_A": [[9.081, 0.0, 0.0], [0.0, 10.485, 0.0], [0.0, 0.0, 10.135]], "fractional_positions": {"Zn": "0.0085 0.9855 0.9996; 0.1827 0.2434 0.9934; 0.9945 0.1723 0.2481; 0.1690 0.4248 0.2583; 0.0092 0.9963 0.5029; 0.1788 0.2482 0.5093; 0.0037 0.1620 0.7516; 0.1814 0.4205 0.7423; 0.0026 0.5073 0.0094; 0.0070 0.6762 0.2388; 0.1830 0.9115 0.2488; 0.0014 0.5061 0.4934; 0.1849 0.7480 0.5015; 0.0104 0.6697 0.7627; 0.1909 0.9134 0.7547; 0.3399 0.1641 0.2445; 0.4984 0.4209 0.2487; 0.4871 0.2522 0.5124; 0.3411 0.5033 0.9910; 0.4899 0.7541 0.0090; 0.4975 0.9096 0.2469; 0.4893 0.7463 0.4959; 0.4904 0.9177 0.7571; 0.8274 0.2477 0.0058; 0.6546 0.1771 0.2336; 0.6548 0.0071 0.4997; 0.8288 0.2557 0.4937; 0.6524 0.1727 0.7614; 0.8280 0.4168 0.7514; 0.6525 0.4879 0.0113; 0.8244 0.7526 0.0064; 0.8216 0.9166 0.2478; 0.6578 0.4991 0.4964; 0.8279 0.7496 0.5004; 0.6508 0.6531 0.7511; 0.8255 0.9139 0.7603", "Be": "0.1867 0.7528 0.9968; 0.3463 0.0006 0.9950; 0.4931 0.2411 0.9836; 0.3362 0.0041 0.4989; 0.3376 0.1658 0.7497; 0.4891 0.4127 0.7466; 0.3413 0.6593 0.2441; 0.3366 0.5040 0.4911; 0.3369 0.6624 0.7465; 0.6538 0.0061 0.0027; 0.8304 0.4277 0.2521; 0.6640 0.6599 0.2535", "O": "0.0034 0.9944 0.1918; 0.1692 0.2558 0.1850; 0.0047 0.1702 0.4399; 0.1896 0.4257 0.4534; 0.0069 0.9849 0.6951; 0.1890 0.2386 0.7021; 0.9997 0.1608 0.9427; 0.1654 0.4176 0.9337; 0.9818 0.4956 0.2002; 0.1996 0.7397 0.1691; 0.0068 0.6798 0.4304; 0.1942 0.9244 0.4431; 0.9998 0.5006 0.6847; 0.1927 0.7365 0.6914; 0.0235 0.6916 0.9561; 0.1993 0.9076 0.9495; 0.3392 0.0016 0.1556; 0.4887 0.2624 0.1465; 0.3357 0.1452 0.4341; 0.4742 0.4223 0.4394; 0.3391 0.0241 0.6691; 0.4737 0.2608 0.7016; 0.3515 0.1490 0.9212; 0.4958 0.3920 0.9154; 0.3335 0.5189 0.1822; 0.5016 0.7263 0.2027; 0.3332 0.6431 0.4134; 0.4769 0.9235 0.4400; 0.3548 0.5125 0.6823; 0.4778 0.7437 0.6905; 0.3211 0.6752 0.9164; 0.5018 0.9319 0.9504; 0.6589 0.0045 0.1652; 0.8279 0.2792 0.1965; 0.6538 0.1762 0.4250; 0.8315 0.4244 0.4155; 0.6607 0.0029 0.6881; 0.8294 0.2440 0.6848; 0.6455 0.1585 0.9532; 0.8327 0.4208 0.9394; 0.6813 0.5090 0.2034; 0.8072 0.7388 0.1972; 0.6613 0.6679 0.4170; 0.8290 0.9232 0.4378; 0.6396 0.4782 0.6880; 0.8276 0.7400 0.6924; 0.6570 0.6602 0.9403; 0.8054 0.9310 0.9509"}}, "notes_on_the_results": {"doubts": ["The wurtzite phase's ions don't respond linearly to strains of ±0.5% in r²SCAN+rVV10, so its linear values may hold only for much smaller ones."]}, "run_times": ["one phase's search with PET-MAD, and its r²SCAN+rVV10 relaxations in our DFT code, 2 runs (96 atoms): 110 to 216 s each on 8 vCPUs (AMD EPYC, Intel Xeon).", "one phase's r²SCAN+rVV10 relaxations in our DFT code as a clamped film, with starts and steps from PET-MAD (96 atoms): 138 s on 8 vCPUs (Intel Xeon).", "r²SCAN+rVV10 relaxations and responses to fields and strains, for 1 phase, in our DFT code (96 atoms): 2,447 s on 16 vCPUs (Intel Xeon 6975P-C).", "the phases relaxed again in r²SCAN, in our DFT code, with steps from PET-MAD (96 atoms): 100 s on 8 vCPUs (AMD EPYC).", "r²SCAN relaxations and responses to fields and strains, for 1 phase, in our DFT code (96 atoms): 1,556 s on 16 vCPUs (AMD EPYC).", "the phases relaxed again in PBEsol, in our DFT code, with steps from PET-MAD (96 atoms): 105 s on 8 vCPUs (Intel Xeon).", "PBEsol relaxations and responses to fields and strains, for 1 phase, in our DFT code (96 atoms): 1,562 s on 16 vCPUs (Intel Xeon).", "the phases relaxed again in LDA, in our DFT code, with steps from PET-MAD (96 atoms): 74 s on 8 vCPUs (AMD EPYC).", "LDA relaxations and responses to fields and strains, for 1 phase, in our DFT code (96 atoms): 1,806 s on 16 vCPUs (AMD EPYC).", "HSE06 single points in our DFT code, with a search for lower electronic states (96 atoms): 15 s on one H100."]}